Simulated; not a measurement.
{"formula": "C12H10N2O7S2Zn2", "space_group": "P-1", "property": "electric field gradients and quadrupole couplings", "method": {"name": "r²SCAN+rVV10", "program": "dft", "known_error": "In our tests on 74 crystals, 83 quadrupole couplings of various elements lay typically 10% from the measured ones, and within 25% four times in five, though small ones can be far off."}, "notes": ["The gradients are for atoms at rest. Vzz is the tensor's principal value of largest size. A coupling is the size of eQVzz/h, for the isotope's tabulated quadrupole moment Q (Stone, IAEA, INDC(NDS)-0833, 2021). A site's number counts its element's sites in the structure's order.", "Our tests had no ²H, and no ¹⁴N in a molecule. Where water or a CH₃, NH₃ or NH₄ group turns, a measured coupling is an average, and can be far smaller.", "The remaining notes are on the crystal's structure and ground state.", "The gap in r²SCAN+rVV10 is typically 20 to 30% too narrow, by our tests."], "caution": "Some of these results are doubtful; see the notes after them.", "values": {"sites": {"N1": {"Vzz_1e21_V_per_m2": -6.39, "asymmetry": 0.05, "Vzz_axis": "at 57° to its shortest bond (to C)", "isotope": "14N", "quadrupole_coupling_size_MHz": 3.16, "highest_NQR_line_MHz": 2.41}, "N2": {"Vzz_1e21_V_per_m2": -6.53, "asymmetry": 0.04, "Vzz_axis": "at 57° to its shortest bond (to C)", "isotope": "14N", "quadrupole_coupling_size_MHz": 3.23, "highest_NQR_line_MHz": 2.46}, "H1": {"Vzz_1e21_V_per_m2": 2.79, "asymmetry": 0.04, "isotope": "2H", "quadrupole_coupling_size_MHz": 0.192, "highest_NQR_line_MHz": 0.146}, "H2": {"Vzz_1e21_V_per_m2": 2.74, "asymmetry": 0.06, "isotope": "2H", "quadrupole_coupling_size_MHz": 0.19, "highest_NQR_line_MHz": 0.145}, "H3": {"Vzz_1e21_V_per_m2": 3.37, "asymmetry": 0.14, "isotope": "2H", "quadrupole_coupling_size_MHz": 0.233, "highest_NQR_line_MHz": 0.183}, "H4": {"Vzz_1e21_V_per_m2": 2.87, "asymmetry": 0.06, "isotope": "2H", "quadrupole_coupling_size_MHz": 0.198, "highest_NQR_line_MHz": 0.151}, "H5": {"Vzz_1e21_V_per_m2": 3.51, "asymmetry": 0.14, "isotope": "2H", "quadrupole_coupling_size_MHz": 0.243, "highest_NQR_line_MHz": 0.19}, "H6": {"Vzz_1e21_V_per_m2": 2.76, "asymmetry": 0.06, "isotope": "2H", "quadrupole_coupling_size_MHz": 0.191, "highest_NQR_line_MHz": 0.146}, "H7": {"Vzz_1e21_V_per_m2": 2.9, "asymmetry": 0.05, "isotope": "2H", "quadrupole_coupling_size_MHz": 0.201, "highest_NQR_line_MHz": 0.153}, "H8": {"Vzz_1e21_V_per_m2": 2.68, "asymmetry": 0.05, "isotope": "2H", "quadrupole_coupling_size_MHz": 0.185, "highest_NQR_line_MHz": 0.141}, "H9": {"Vzz_1e21_V_per_m2": 2.79, "asymmetry": 0.06, "isotope": "2H", "quadrupole_coupling_size_MHz": 0.193, "highest_NQR_line_MHz": 0.148}, "H10": {"Vzz_1e21_V_per_m2": 2.71, "asymmetry": 0.06, "isotope": "2H", "quadrupole_coupling_size_MHz": 0.187, "highest_NQR_line_MHz": 0.143}, "Zn1": {"Vzz_1e21_V_per_m2": 3.94, "asymmetry": 0.46, "isotope": "67Zn", "quadrupole_coupling_size_MHz": 11.6, "highest_NQR_line_MHz": 3.36}, "Zn2": {"Vzz_1e21_V_per_m2": 2.55, "asymmetry": 0.83, "isotope": "67Zn", "quadrupole_coupling_size_MHz": 7.53, "highest_NQR_line_MHz": 2.05}, "C1": {"Vzz_1e21_V_per_m2": 3.6, "asymmetry": 0.72}, "C2": {"Vzz_1e21_V_per_m2": 3.93, "asymmetry": 0.15}, "C3": {"Vzz_1e21_V_per_m2": 3.22, "asymmetry": 0.17}, "C4": {"Vzz_1e21_V_per_m2": 2.89, "asymmetry": 0.13}, "C5": {"Vzz_1e21_V_per_m2": -2.24, "asymmetry": 0.92}, "C6": {"Vzz_1e21_V_per_m2": 3.29, "asymmetry": 0.41}, "C7": {"Vzz_1e21_V_per_m2": 2.2, "asymmetry": 0.96}, "C8": {"Vzz_1e21_V_per_m2": 2.98, "asymmetry": 0.41}, "C9": {"Vzz_1e21_V_per_m2": 2.87, "asymmetry": 0.14}, "C10": {"Vzz_1e21_V_per_m2": 2.89, "asymmetry": 0.15}, "C11": {"Vzz_1e21_V_per_m2": 4.04, "asymmetry": 0.12}, "C12": {"Vzz_1e21_V_per_m2": 3.46, "asymmetry": 0.73}, "O1": {"Vzz_1e21_V_per_m2": -14.5, "asymmetry": 0.61, "isotope": "17O", "quadrupole_coupling_size_MHz": 8.99, "highest_NQR_line_MHz": 2.54}, "O2": {"Vzz_1e21_V_per_m2": 12.6, "asymmetry": 0.17, "isotope": "17O", "quadrupole_coupling_size_MHz": 7.82, "highest_NQR_line_MHz": 2.33}, "O3": {"Vzz_1e21_V_per_m2": 12.2, "asymmetry": 0.12, "isotope": "17O", "quadrupole_coupling_size_MHz": 7.57, "highest_NQR_line_MHz": 2.26}, "O4": {"Vzz_1e21_V_per_m2": 12.4, "asymmetry": 0.73, "isotope": "17O", "quadrupole_coupling_size_MHz": 7.69, "highest_NQR_line_MHz": 2.13}, "O5": {"Vzz_1e21_V_per_m2": 12.9, "asymmetry": 0.34, "isotope": "17O", "quadrupole_coupling_size_MHz": 7.96, "highest_NQR_line_MHz": 2.34}, "O6": {"Vzz_1e21_V_per_m2": 12.8, "asymmetry": 0.19, "isotope": "17O", "quadrupole_coupling_size_MHz": 7.9, "highest_NQR_line_MHz": 2.35}, "O7": {"Vzz_1e21_V_per_m2": 13.0, "asymmetry": 0.37, "isotope": "17O", "quadrupole_coupling_size_MHz": 8.04, "highest_NQR_line_MHz": 2.35}, "S1": {"Vzz_1e21_V_per_m2": -21.0, "asymmetry": 0.18, "isotope": "33S", "quadrupole_coupling_size_MHz": 35.3, "highest_NQR_line_MHz": 17.8}, "S2": {"Vzz_1e21_V_per_m2": -21.5, "asymmetry": 0.04, "isotope": "33S", "quadrupole_coupling_size_MHz": 36.1, "highest_NQR_line_MHz": 18.1}}}, "structure": {"cell": {"a": 7.886, "b": 9.309, "c": 10.026, "alpha": 82.46, "beta": 82.1, "gamma": 76.29}, "sites": [["N", "2i", 0.1019, 0.0159, 0.2019], ["N", "2i", 0.3464, 0.7691, 0.1546], ["H", "2i", 0.0073, 0.348, 0.9266], ["H", "2i", 0.086, 0.8597, 0.67], ["H", "2i", 0.105, 0.2203, 0.4996], ["H", "2i", 0.157, 0.6447, 0.8389], ["H", "2i", 0.1593, 0.0465, 0.5364], ["H", "2i", 0.2397, 0.2068, 0.766], ["H", "2i", 0.3149, 0.4675, 0.995], ["H", "2i", 0.3611, 0.2695, 0.1883], ["H", "2i", 0.4731, 0.9836, 0.7251], ["H", "2i", 0.4893, 0.564, 0.2221], ["Zn", "2i", 0.1746, 0.8233, 0.3321], ["Zn", "2i", 0.2622, 0.4959, 0.5548], ["C", "2i", 0.0184, 0.8625, 0.7715], ["C", "2i", 0.0318, 0.2548, 0.0038], ["C", "2i", 0.0578, 0.7404, 0.8686], ["C", "2i", 0.1608, 0.1271, 0.9726], ["C", "2i", 0.1908, 0.0097, 0.0766], ["C", "2i", 0.2641, 0.1149, 0.8443], ["C", "2i", 0.3231, 0.8786, 0.0521], ["C", "2i", 0.3922, 0.9914, 0.8218], ["C", "2i", 0.4177, 0.368, 0.9852], ["C", "2i", 0.4247, 0.8701, 0.9248], ["C", "2i", 0.4428, 0.2589, 0.0921], ["C", "2i", 0.4733, 0.649, 0.1369], ["O", "2i", 0.0785, 0.1375, 0.5641], ["O", "2i", 0.0816, 0.4496, 0.6969], ["O", "2i", 0.165, 0.3508, 0.375], ["O", "2i", 0.1747, 0.6037, 0.3865], ["O", "2i", 0.2953, 0.8755, 0.4724], ["O", "2i", 0.3525, 0.6474, 0.6294], ["O", "2i", 0.4497, 0.3188, 0.5748], ["S", "2i", 0.1179, 0.4987, 0.2945], ["S", "2i", 0.4428, 0.763, 0.5435]], "relaxed_in": "r²SCAN+rVV10", "starting_structure": "a measured one from the Crystallography Open Database"}, "ground_state": {"method": "r²SCAN+rVV10", "program": "dft", "energy_above_hull_meV_per_atom": 222, "magnetic_order": "none"}, "notes_on_the_results": {"notes": ["By Löwdin's projections, N1's p orbital along the axis of Vzz holds 1.58 electrons, and the two across it 1.21 each on average; N2's p orbital along the axis of Vzz holds 1.58 electrons, and the two across it 1.20 each on average. These counts move charge from anions to cations, so they compare only between sites with like neighbours, and to about 0.03 electron. In our tests such counts followed large changes of a gradient, but not always those of about 10%.", "Where the asymmetry is near 1, Vzz's sign and axis say little.", "The remaining notes are on the crystal's structure and ground state.", "Its volume ends 5% smaller than in the measured structure from which it began. The calculation leaves out thermal and zero-point expansion."]}, "run_times": {"this_property": ["r²SCAN+rVV10 single point with electric field gradients (70 atoms, 60 k-points): 43 s on 16 vCPUs (AMD EPYC).", "r²SCAN+rVV10 single point (70 atoms, 60 k-points): 55 s on 16 vCPUs (AMD EPYC).", "Together these used 26 vCPU-minutes."]}}